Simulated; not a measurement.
{"formula": "Sb2Te3", "space_group": "R-3m", "property": "a first look at the phonon spectrum and its stability", "method": {"name": "harmonic phonons in a learned potential, starting from the crystal as relaxed in r²SCAN+rVV10", "program": "the learned potential PET-OMAD", "settings": {"potential": "PET-OMAD"}, "run_in": "PET-OMAD", "by_quantity": ["standard entropy: PET-OMAD, harmonic, on a structure that the potential relaxed and DFT didn't, at 298 K", "heat capacity: PET-OMAD, harmonic, at constant volume, on a structure that the potential relaxed and DFT didn't, at 298 K", "highest phonon at Γ without LO–TO splitting: PET-OMAD, harmonic, on a structure that the potential relaxed and DFT didn't"], "in_general": "The potential, and not DFT, relaxes the crystal. Force constants come from moving each atom in a supercell. A potential has no electric fields or spins, so the LO–TO splitting is missing. In PET-MAD, 14 of 217 non-magnetic crystals known at room temperature have imaginary modes, and nine in ten of the stable ones' entropies lie within 8% of measured ones (CRC Handbook; Robie and Hemingway, 1995). The potential gives the forces, and no DFT is run. Our own scripts relax the crystal, and find the force constants and frequencies at the calculated wavevectors. phonopy interpolates, and the scripts sum over its modes.", "caveats": ["The potential has no electric fields, so a polar insulator's LO–TO splitting is missing, and the top of its spectrum may be too low. PET-OMAD learned no dispersion forces, so the low modes that move whole layers, chains or molecules are unsure."]}, "notes": ["Harmonic phonons in the learned potential PET-OMAD, which learned PBEsol, from moving each atom in a supercell at least 17 Å across. The potential itself relaxed the crystal, to 31.36 Å³ per atom, and every value here is for that structure, which DFT didn't relax. The potential has no electric fields, so a polar insulator's LO–TO splitting is missing, and the top of its spectrum may be too low. PET-OMAD learned no dispersion forces, so the low modes that move whole layers, chains or molecules are unsure.", "Dispersion: every mode's frequency in cm⁻¹ along three lines from Γ, in the reciprocal axes of the conventional cell, up to the wave that doubles the primitive cell. A point with * is interpolated."], "values": {"has_no_imaginary_phonon_by_a_learned_potential": true, "lowest_optical_phonon_at_Γ_(negative_if_imaginary)_by_a_learned_potential_in_cm⁻¹": 51, "highest_phonon_at_Γ_without_the_LO_shift_by_a_learned_potential_in_cm⁻¹": 156, "lowest_phonon_among_the_waves_that_double_the_cell_(negative_if_imaginary)_by_a_learned_potential_in_cm⁻¹": 24, "most_imaginary_phonon_(negative_or_0_if_there_is_none)_by_a_learned_potential_in_cm⁻¹": 0, "top_of_the_phonon_spectrum_by_a_learned_potential_in_cm⁻¹": 166, "mean_phonon_frequency_by_a_learned_potential_in_cm⁻¹": 88, "ratio_of_the_lowest_phonon_gap's_upper_edge_to_its_lower_(1_if_there_is_no_gap)_by_a_learned_potential": 1, "zero-point_energy_by_a_learned_potential_in_meV_per_atom": 16.5, "vibrational_entropy_at_298_K_by_a_learned_potential_in_J/(K·mol_of_atoms)": 48.4, "harmonic_heat_capacity_at_298_K_by_a_learned_potential_in_J/(K·mol_of_atoms)": 24.5}, "structure": {"cell": {"a": 4.284, "c": 31}, "sites": [["Sb", "6c", 0, 0, 0.3971], ["Te", "3a", 0, 0, 0], ["Te", "6c", 0, 0, 0.2148]], "relaxed_in": "r²SCAN+rVV10", "starting_structure": "a measured one from the Crystallography Open Database"}, "notes_on_the_results": {"notes": ["Stability: no mode is imaginary at the wavevectors that were calculated, and the interpolation finds none between them, though it can miss a weak instability to a uniform strain.", "At Γ the optical modes are at 51 (×2), 73, 76 (×2), 97 (×2), 105, 113 (×2), 147 and 156 cm⁻¹. The whole spectrum's top is 166 cm⁻¹.", "On the zone's boundary, where a wave doubles the cell, the lowest mode at each point is 24 cm⁻¹ at q = (0, 0, 3/2), 36 cm⁻¹ at q = (1/2, 0, 1/2) and 45 cm⁻¹ at q = (0, 1/2, 1). The softest has 50% of its kinetic energy on Sb and 50% on Te, and moves the atoms mostly perpendicular to c. Sb moves furthest. Here q is in the reciprocal axes of the conventional cell.", "The spectrum has no gap wider than 6 cm⁻¹.", "The mean frequency is 88 cm⁻¹. By element it is 90 for Sb and 87 for Te. At 298 K the root-mean-square displacement along one axis, averaged over all directions, is 0.125 Å for Sb and 0.118 Å for Te.", "The zero-point energy is 16.5 meV per atom, and the vibrational free energy, with it, is −71 meV per atom at 298 K, −252 at 600 K and −553 at 1000 K. At 298 K the entropy is 48.4 and the heat capacity at constant volume 24.5 J/(K·mol of atoms), which is 98% of 3R. These leave out anharmonicity, thermal expansion and any part of the electrons or spins.", "Along (ζ, 0, 0), ζ = 0: 0 (×3), 51 (×2), 73, 76 (×2), 97 (×2), 105, 113 (×2), 147, 156; ζ = 3/8*: 43, 49, 58, 59, 63, 76, 86, 92, 95, 100, 102, 106, 114, 128, 147; ζ = 3/4: 35, 37, 48, 54, 65, 69, 86, 94, 101, 103, 111, 114, 127, 139, 147; ζ = 9/8*: 16, 17, 33, 53, 59, 69, 94, 97, 101, 105, 114, 115, 118, 151, 156; ζ = 3/2: 45, 50, 60, 61, 63, 81, 84, 96, 101, 101, 102, 111, 112, 131, 146.", "Along (ζ, ζ, 0), ζ = 0: as above; ζ = 1/6*: 32, 38, 51, 59, 65, 73, 82, 94, 94, 102, 103, 110, 129, 129, 139; ζ = 1/4: 44, 46, 59, 70, 75, 78, 81, 89, 98, 104, 105, 110, 121, 125, 131; ζ = 1/3*: 50, 53, 64, 69, 72, 79, 80, 92, 96, 103, 109, 109, 125, 126, 127; ζ = 1/2: 45, 50, 60, 61, 63, 81, 84, 96, 101, 101, 102, 111, 112, 131, 146.", "Along (0, 0, ζ), ζ = 0: as above; ζ = 3/8*: 7 (×2), 11, 51 (×2), 71, 80 (×2), 97 (×2), 108, 114 (×2), 149, 158; ζ = 3/4*: 14 (×2), 20, 49 (×2), 67, 89 (×2), 100 (×2), 114, 114 (×2), 154, 161; ζ = 9/8*: 21 (×2), 28, 46 (×2), 63, 96 (×2), 103 (×2), 113 (×2), 118, 160, 164; ζ = 3/2: 24 (×2), 31, 45 (×2), 61, 99 (×2), 108 (×2), 110 (×2), 119, 162, 166."]}, "run_times": {"this_calculation": ["The learned potential PET-OMAD, relaxation, and finite-displacement phonons in a supercell (160 atoms, 30 displacements): 16 s on 4 vCPUs (AMD EPYC).", "phonopy, phonon spectrum and thermal properties from given force constants (5 atoms): 2 s on 4 vCPUs (AMD EPYC).", "phonopy, phonon dispersion from given force constants (5 atoms): 1 s on 4 vCPUs (AMD EPYC).", "Together these used 76 vCPU-seconds."]}}